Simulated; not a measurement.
{"material": "amorphous SiO₂/largely crystalline HfO₂ with an oxide layer of 50% Mg and 50% Y", "family": "dipole layers between amorphous silica and largely crystalline hafnia", "design": {"dopant": "Mg", "codopant": "Y", "share": 50}, "added_cations_1e14_per_cm2": {"Mg": 3.63, "Y": 3.63}, "method": "Learned potentials made this structure. NEP89 quenched the two films, and PET-MAD relaxed them, and then, with every mass set to 25 u, melted the middle of the stack at 5000 K, held it at 3200 K for 4.5 ps, cooled it to 1400 K in 9 ps and then to 100 K, and relaxed it. r²SCAN at 500 eV (PAW, Γ point, dipole correction) then relaxed it for up to 12 steps, towards 0.12 eV/Å. Atoms tagged 0 stayed where the potentials put them, and those tagged 2 moved as one body. The undoped stacks' and crystalline oxides' values were calculated beforehand in the DFT code, with the same PAW files. A threshold shift is the vacuum step of a blank, which is the same stack with a layer of HfO₂, less this stack's.", "check_against_measurements": "This method missed its check: for six elements, differences between mean shifts were 0.32 V off, where 0.25 was allowed and predicting no change gives 0.44. That supports a large change's direction, and not its size. The other quantities are unchecked. Measured with Y alone, in other stacks: −0.14 V for 0.1 nm of its oxide, and −0.22 V for 0.7 nm (Zheng et al., IEEE Transactions on Electron Devices, 2022).", "limits": "There is no silicon channel, gate metal or fixed charge, and the layer was put at the interface by hand. The potentials have no explicit long-range electrostatics. PET-MAD's energies favour large dipoles more than r²SCAN's do, so it probably exaggerates differences between layers. The slab's free faces can set its gap. The melt's height is fixed by an assumed volume for each oxide, which the added thickness mostly repeats.", "note": "This is one small glass. Its step scatters from glass to glass by 0.6 to 1.2 V, depending on the layer, so only the mean of many is a prediction. A state's shares are as the DFT code divides it among the atoms, and another division would give other shares.", "zero_of_the_shifts": "The blank only adds HfO₂ to HfO₂, which should shift nothing, yet its vacuum step lies 0.26 ± 0.05 V from that of the stack with no layer, for an unknown cause. So the zero of these shifts is unsure by about that much, and those from the blank were mostly more negative than the measured ones.", "threshold_shift_of_all_cells_V": {"mean": -0.422, "standard_error": 0.072, "cells": 128, "mean_from_the_stack_with_no_layer": -0.158}, "r2SCAN": {"vacuum_step_hafnia_less_silica_eV": -0.929, "slab_gap_eV": 4.543, "highest_filled_state_shares": {"Si": 0.0, "O": 0.95, "Hf": 0.04, "Mg": 0.0, "Y": 0.0}, "lowest_empty_state_shares": {"Si": 0.01, "O": 0.42, "Hf": 0.51, "Mg": 0.0, "Y": 0.06}, "threshold_shift_V": -0.672, "largest_force_left_eV_per_angstrom": 1.305, "dopants": {"Mg": {"effective_coordination_number": 5.09, "oxygen_bond_angstrom": 2.083, "share_of_its_oxygens_on_Si": 0.38, "share_of_its_oxygens_on_Hf": 0.69}, "Y": {"effective_coordination_number": 5.03, "oxygen_bond_angstrom": 2.251, "share_of_its_oxygens_on_Si": 0.38, "share_of_its_oxygens_on_Hf": 0.62}}, "Si_O_Si_bridges": 43, "oxygens_on_one_Si": 10, "O_O_bonds": 0}, "structure_from_the_learned_potentials": {"cell_angstrom": [10.5, 10.5, 29.0], "elements": "Si Si Si Si O Si O O O O O O O O Si O Si O O O O Si Si O Si O Si Si O Si O Si O O Si O O Si Si O Si O O O Si O Si O O O O O O O O Si O O O Si O O O O O O Si O O O Si O O O O Hf Hf Hf O O Hf O Hf O Hf O O Hf O O Hf Hf O O Hf Hf O O Hf Hf O O O O Hf O O Hf O Hf O O Hf O O O O O O O Hf O O O O Hf Hf O O O O O Hf Hf O O O O O O O O Hf Hf O O Mg Y Mg O Mg O O O Y Y O Y O O O Mg", "tags": "101101010100101010011001100100000010100100011100110111110010110101011110122222222111122111122121111111221112212121212212111211212211122212122222111111111111111111", "positions_angstrom": [[4.498, 1.007, 14.168], [0.029, 0.477, 6.452], [5.509, 1.252, 11.259], [2.062, 2.087, 10.234], [0.359, 4.674, 5.813], [9.804, 2.829, 11.277], [9.82, 3.483, 7.835], [5.232, 5.254, 9.833], [0.684, 6.24, 8.022], [6.949, 0.855, 11.833], [0.181, 1.954, 5.8], [3.672, 9.9, 8.104], [9.653, 7.743, 10.229], [10.15, 7.222, 5.824], [4.626, 3.709, 9.771], [7.643, 7.976, 5.902], [10.214, 6.403, 9.369], [6.54, 6.491, 7.7], [8.519, 3.264, 5.532], [5.073, 0.083, 10.211], [1.008, 8.687, 11.926], [5.299, 6.483, 8.712], [2.772, 0.63, 7.503], [5.054, 9.99, 14.447], [8.398, 0.166, 11.608], [7.267, 3.893, 7.754], [9.726, 9.904, 8.973], [6.434, 2.677, 16.043], [4.418, 3.445, 8.203], [9.18, 8.419, 6.328], [9.658, 9.838, 5.652], [4.358, 3.107, 6.633], [4.987, 6.878, 5.621], [2.139, 1.494, 8.731], [0.347, 3.642, 14.108], [1.559, 10.446, 6.66], [2.073, 0.75, 11.217], [0.732, 6.16, 6.392], [6.57, 6.749, 6.111], [5.218, 8.001, 9.339], [3.713, 6.039, 6.284], [9.44, 8.628, 7.947], [3.912, 6.239, 7.888], [5.66, 2.678, 10.485], [4.303, 9.339, 9.503], [7.128, 4.197, 16.028], [8.556, 4.02, 8.709], [9.779, 0.637, 7.896], [4.548, 1.336, 12.565], [0.632, 6.058, 10.731], [2.232, 6.563, 5.891], [9.504, 1.333, 11.822], [7.787, 1.785, 15.923], [8.466, 9.556, 12.754], [8.644, 3.308, 10.202], [0.015, 7.37, 11.614], [7.074, 5.351, 5.461], [8.817, 5.601, 9.032], [9.81, 6.977, 12.979], [9.993, 3.36, 6.223], [10.056, 3.651, 12.673], [0.672, 2.848, 10.439], [3.708, 4.437, 5.936], [0.715, 9.785, 9.569], [3.584, 1.677, 6.544], [1.264, 7.4, 15.172], [7.146, 3.866, 6.129], [3.208, 3.232, 10.457], [3.072, 8.924, 10.462], [8.568, 10.198, 10.057], [1.704, 9.693, 10.836], [5.812, 2.971, 5.899], [9.471, 0.376, 17.882], [0.744, 6.622, 23.486], [7.748, 6.621, 23.479], [4.247, 0.003, 22.008], [5.996, 2.667, 23.109], [7.747, 0.005, 22.01], [5.997, 4.138, 21.716], [9.499, 6.666, 21.523], [9.496, 2.667, 23.116], [7.775, 0.279, 19.819], [4.289, 9.46, 18.313], [7.628, 2.787, 19.434], [0.773, 9.55, 18.077], [5.998, 6.665, 21.523], [9.498, 4.138, 21.725], [4.171, 4.189, 18.086], [4.253, 8.021, 19.695], [9.592, 3.097, 17.78], [7.864, 9.543, 17.944], [7.747, 5.252, 22.006], [7.743, 3.815, 23.536], [0.78, 5.53, 19.891], [0.747, 5.254, 22.012], [5.744, 6.322, 16.116], [2.286, 2.983, 17.626], [4.392, 4.743, 16.139], [0.676, 4.261, 18.318], [2.475, 1.647, 19.407], [4.142, 5.476, 19.777], [4.217, 2.742, 19.551], [2.494, 1.418, 21.526], [2.496, 9.391, 21.725], [9.39, 1.735, 19.401], [0.797, 0.26, 19.768], [2.727, 0.351, 17.857], [0.745, 0.005, 22.012], [5.999, 1.415, 21.526], [6.038, 6.838, 19.432], [2.493, 6.669, 21.528], [1.906, 3.97, 14.162], [4.247, 5.253, 22.007], [2.351, 5.538, 17.775], [4.248, 6.62, 23.482], [5.735, 7.924, 17.53], [9.496, 9.389, 21.72], [4.248, 3.812, 23.534], [4.253, 0.232, 19.904], [5.998, 9.387, 21.719], [6.013, 1.58, 19.36], [7.682, 8.072, 19.367], [7.782, 5.622, 19.906], [0.746, 1.372, 23.487], [9.584, 5.616, 17.872], [9.496, 6.952, 19.365], [2.497, 2.667, 23.112], [9.628, 8.314, 17.764], [7.745, 9.063, 23.536], [0.744, 9.065, 23.537], [5.999, 5.389, 18.028], [2.607, 8.375, 17.632], [2.498, 6.903, 19.372], [2.496, 7.917, 23.113], [4.247, 9.062, 23.536], [0.747, 3.815, 23.539], [6.007, 0.038, 17.952], [7.747, 1.372, 23.485], [5.639, 2.663, 17.512], [4.246, 1.37, 23.481], [2.497, 4.139, 21.723], [9.496, 1.418, 21.529], [5.997, 7.915, 23.109], [9.496, 7.916, 23.109], [10.112, 4.785, 15.085], [0.834, 8.029, 19.559], [8.974, 3.391, 15.921], [9.626, 6.922, 15.08], [1.788, 1.612, 16.019], [4.151, 7.22, 15.237], [9.448, 0.589, 15.79], [0.84, 10.226, 16.115], [7.251, 7.001, 15.004], [0.026, 2.28, 15.045], [2.536, 5.643, 15.404], [6.991, 9.062, 14.223], [5.362, 2.182, 14.922], [2.652, 9.034, 15.271], [8.166, 9.534, 15.909], [0.732, 2.804, 19.715], [3.0, 0.844, 14.755], [7.826, 4.411, 18.3]]}, "structure_after_r2SCAN": {"cell_angstrom": [10.5, 10.5, 29.0], "elements": "Si Si Si Si O Si O O O O O O O O Si O Si O O O O Si Si O Si O Si Si O Si O Si O O Si O O Si Si O Si O O O Si O Si O O O O O O O O Si O O O Si O O O O O O Si O O O Si O O O O Hf Hf Hf O O Hf O Hf O Hf O O Hf O O Hf Hf O O Hf Hf O O Hf Hf O O O O Hf O O Hf O Hf O O Hf O O O O O O O Hf O O O O Hf Hf O O O O O Hf Hf O O O O O O O O Hf Hf O O Mg Y Mg O Mg O O O Y Y O Y O O O Mg", "tags": "101101010100101010011001100100000010100100011100110111110010110101011110122222222111122111122121111111221112212121212212111211212211122212122222111111111111111111", "positions_angstrom": [[4.679, 0.326, 13.508], [0.029, 0.477, 6.452], [5.702, 1.202, 10.966], [2.077, 2.149, 10.224], [0.359, 4.674, 5.813], [9.847, 2.86, 11.131], [9.82, 3.483, 7.835], [5.249, 5.265, 9.839], [0.684, 6.24, 8.022], [7.127, 1.031, 11.682], [0.181, 1.954, 5.8], [3.672, 9.9, 8.104], [9.683, 7.754, 10.188], [10.15, 7.222, 5.824], [4.659, 3.718, 9.75], [7.643, 7.976, 5.902], [10.217, 6.399, 9.355], [6.54, 6.491, 7.7], [8.519, 3.264, 5.532], [5.45, 0.044, 9.853], [1.128, 8.612, 11.915], [5.299, 6.483, 8.712], [2.772, 0.63, 7.503], [5.47, 9.431, 13.423], [8.526, 0.249, 11.521], [7.267, 3.893, 7.754], [9.726, 9.904, 8.973], [6.537, 2.005, 15.357], [4.418, 3.445, 8.203], [9.18, 8.419, 6.328], [9.658, 9.838, 5.652], [4.358, 3.107, 6.633], [4.987, 6.878, 5.621], [2.139, 1.494, 8.731], [0.521, 3.063, 13.736], [1.559, 10.446, 6.66], [1.969, 0.832, 11.221], [0.732, 6.16, 6.392], [6.57, 6.749, 6.111], [5.204, 7.968, 9.372], [3.713, 6.039, 6.284], [9.44, 8.628, 7.947], [3.912, 6.239, 7.888], [5.755, 2.69, 10.328], [4.406, 9.383, 9.457], [7.274, 3.478, 15.282], [8.556, 4.02, 8.709], [9.779, 0.637, 7.896], [4.534, 1.009, 12.037], [0.618, 6.04, 10.736], [2.232, 6.563, 5.891], [9.734, 1.301, 11.478], [7.833, 1.015, 15.268], [8.717, 9.741, 12.711], [8.614, 3.321, 10.176], [0.006, 7.371, 11.574], [7.074, 5.351, 5.461], [8.817, 5.601, 9.032], [9.543, 7.048, 12.774], [9.993, 3.36, 6.223], [9.925, 3.544, 12.613], [0.738, 3.032, 10.352], [3.708, 4.437, 5.936], [0.721, 9.762, 9.588], [3.584, 1.677, 6.544], [1.144, 6.659, 14.329], [7.146, 3.866, 6.129], [3.268, 3.242, 10.46], [3.2, 9.141, 10.517], [8.534, 10.112, 10.026], [1.737, 9.761, 10.835], [5.812, 2.971, 5.899], [9.53, -0.19, 17.069], [0.737, 6.095, 22.651], [7.74, 6.095, 22.644], [4.24, -0.524, 21.174], [5.989, 2.141, 22.274], [7.739, -0.522, 21.175], [5.989, 3.611, 20.881], [9.491, 6.14, 20.688], [9.488, 2.14, 22.281], [7.78, -0.262, 18.995], [4.25, 8.901, 17.466], [7.61, 2.228, 18.699], [0.788, 9.02, 17.298], [5.99, 6.139, 20.688], [9.49, 3.611, 20.89], [4.181, 3.636, 17.286], [4.225, 7.51, 18.886], [9.508, 2.599, 17.084], [7.891, 9.059, 17.118], [7.74, 4.726, 21.171], [7.735, 3.288, 22.701], [0.74, 4.988, 19.0], [0.74, 4.728, 21.177], [5.652, 5.809, 15.321], [2.334, 2.444, 16.785], [4.43, 4.162, 15.323], [0.663, 3.73, 17.372], [2.458, 1.144, 18.594], [4.158, 4.96, 18.953], [4.206, 2.213, 18.76], [2.486, 0.892, 20.692], [2.488, 8.864, 20.89], [9.4, 1.193, 18.591], [0.791, -0.253, 18.986], [2.627, -0.182, 17.056], [0.737, -0.522, 21.177], [5.991, 0.888, 20.691], [6.008, 6.305, 18.597], [2.485, 6.142, 20.693], [2.037, 3.262, 13.348], [4.239, 4.727, 21.172], [2.4, 5.002, 16.959], [4.241, 6.093, 22.647], [5.592, 7.342, 16.715], [9.488, 8.863, 20.885], [4.24, 3.286, 22.7], [4.236, -0.306, 19.054], [5.99, 8.86, 20.884], [6.008, 1.014, 18.561], [7.665, 7.54, 18.453], [7.772, 5.098, 19.082], [0.738, 0.846, 22.652], [9.5, 5.142, 17.028], [9.483, 6.411, 18.572], [2.489, 2.14, 22.277], [9.696, 7.725, 16.945], [7.738, 8.537, 22.702], [0.736, 8.538, 22.702], [6.006, 4.845, 17.199], [2.568, 7.805, 16.823], [2.483, 6.371, 18.537], [2.488, 7.39, 22.278], [4.24, 8.535, 22.701], [0.739, 3.288, 22.704], [6.003, -0.548, 17.129], [7.739, 0.845, 22.651], [5.699, 2.123, 16.792], [4.238, 0.844, 22.646], [2.489, 3.613, 20.888], [9.488, 0.891, 20.694], [5.989, 7.389, 22.274], [9.488, 7.389, 22.274], [10.694, 4.055, 15.081], [0.829, 7.516, 18.779], [9.032, 2.601, 15.228], [9.568, 6.418, 14.942], [1.906, 0.842, 15.303], [4.068, 6.653, 14.381], [9.457, -0.24, 14.626], [0.831, 9.518, 15.255], [7.263, 6.295, 14.331], [0.114, 1.591, 14.366], [2.553, 4.989, 14.6], [7.282, 8.286, 13.365], [5.4, 1.52, 14.334], [2.465, 8.314, 14.312], [8.238, 8.692, 15.159], [0.752, 2.292, 18.826], [3.216, -0.02, 14.135], [7.789, 3.828, 17.494]]}, "run_times": ["melt and quench of 2 cells with the learned potential PET-MAD, 64 runs (162 atoms): 3,751 to 5,517 s each on 4 vCPUs (AMD EPYC).", "r²SCAN relaxation, 128 runs (162 atoms): 134 to 1,151 s each on 16 vCPUs (AMD EPYC, Intel Xeon).", "HSE06 single point, 4 runs (162 atoms): 426 to 586 s each on 16 vCPUs (AMD EPYC)."]}